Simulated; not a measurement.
{"formula": "FePd8Au2", "space_group": "C2/m", "property": "plasma frequency and Fermi velocity", "method": {"name": "r²SCAN", "program": "The DFT code and BoltzTraP2 26.3.1", "known_error": "In our tests on 28 metals, its plasma frequencies missed the measured ones by 13% in the median and were mostly too high, most of all in the magnets Fe and FeSn, at 1.7 and 2.6 times the measured."}, "notes": ["BoltzTraP2 interpolated the bands from 7352 irreducible k-points. The sums over the Fermi surface are at 300 K, without spin–orbit coupling. The plasma frequency is Drude's, unscreened. All electrons are taken to have one mean free path λ, which isn't calculated. Correlations that make electrons heavier are left out.", "These are the figures of the magnetic order that is given, and can change much with that order.", "The remaining notes are on the crystal's structure and ground state.", "r²SCAN puts the magnetic metals Cr, Fe and Co too low in energy beside many of their compounds, so one that has been made can seem unstable, most of all where that element is among its competing phases.", "r²SCAN can give a metal moments that are too large, or that the real one lacks, and can choose the wrong order."], "structure": {"cell": {"a": 14.146, "b": 3.944, "c": 6.223, "beta": 105.5}, "sites": [["Fe", "2a", 0, 0, 0], ["Pd", "4i", 0.0872, 0, 0.4409], ["Pd", "4i", 0.1768, 0, 0.9087], ["Pd", "4i", 0.3689, 0, 0.8295], ["Pd", "4i", 0.4568, 0, 0.27], ["Au", "4i", 0.2747, 0, 0.3612]], "relaxed_in": "r²SCAN", "starting_structure": "a calculated one from the Alexandria database"}, "values": {"plasma_frequency_eV": 4.32, "rms_fermi_velocity_1e5_m_per_s": 3.8, "resistivity_times_mean_free_path_1e-16_ohm_m2": 14.4, "lowest_plasma_frequency_eV": 4.04, "highest_plasma_frequency_eV": 4.79, "resistivity_times_mean_free_path_along_best_axis_1e-16_ohm_m2": 13.1, "resistivity_times_mean_free_path_along_worst_axis_1e-16_ohm_m2": 15.3, "spin_polarisation_of_current_percent": 54}, "ground_state": {"method": "r²SCAN", "program": "dft", "energy_above_hull_meV_per_atom": 6, "magnetic_order": "ferromagnetic"}, "notes_on_the_results": {"notes": ["The plasma frequency is 4.79 eV at 28° from [101], 4.11 at 15° from [10−1] and 4.04 along b, with a root mean square of 4.32.", "The resistivity times λ is 13.1 × 10⁻¹⁶ Ω m² at 27° from [101], 15.2 at 17° from [10−1] and 15.3 along b, with a harmonic mean of 14.4.", "The mean plasma frequency is 3.79 eV for the majority spin and 2.08 eV for the minority spin, which add in squares. In these sums the two spins have 0.12 and 0.64 states per eV and atom, with root-mean-square velocities of 8.45 and 1.99 × 10⁵ m/s. With one relaxation time, the current's spin polarisation is 54%, in favour of the majority spin."]}, "run_times": {"this_property": ["r²SCAN single point with band energies, 37 runs (11 atoms, 640 k-points, spin-polarised): from 37 s (bands at 368 k-points) to 73 s (bands at 320 k-points) on 16 vCPUs (AMD EPYC), summing to 32 min.", "BoltzTraP2, band interpolation and Boltzmann transport, 4 runs (11 atoms): from 16 s (17 bands, 128 irreducible k-points) to 61 s (18 bands, 2,740 irreducible k-points) on 4 vCPUs, summing to 2.1 min.", "BoltzTraP2, band interpolation and Boltzmann transport (11 atoms, 18 bands, 7,352 irreducible k-points): 3.4 min on 32 vCPUs (AMD EPYC).", "Together these used 10 vCPU-hours."]}}